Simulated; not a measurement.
{"formula": "LiZn(CO3)(OH)", "space_group": "Pmn2_1", "property": "vacancy", "of": {"defect": "C vacancy", "charge": 0}, "method": {"name": "r²SCAN supercell, relaxed in a fixed cell", "program": "dft", "known_error": "In 25 pure metals the vacancy's energy was 0.3 eV from the measured one on average and up to 1.1 eV off, and five vacancies other than O's in compounds with a gap were 0.2 to 1.1 eV too low; no alloy or metallic compound was checked, and of magnetic compounds only two oxides, whose O vacancies were 0.3 and 0.9 eV too high."}, "notes": ["It is in a supercell of 96 atoms that repeats every 10.6 Å.", "In the compound the chemical potential of C is at most its element's, and wherever it is lower, the vacancy costs less by as much.", "Only the neutral defect was calculated, though in a crystal with a gap a charged one may cost less.", "The remaining notes are on the crystal's structure and ground state.", "The gap in r²SCAN is typically 20 to 30% too narrow, by our tests."], "values": {"formation_energy_with_its_atom_put_in_its_element_eV": 6.96, "the_same_with_no_atom_moved_eV": 10.09, "element_as": "graphite (space group P6_3/mmc)", "change_of_net_moment_muB": 0.0}, "structure": {"cell": {"a": 3.305, "b": 5.292, "c": 9.531}, "sites": [["Li", "2a", 0, 0.1668, 0], ["Zn", "2a", 0, 0.4295, 0.338], ["H", "2a", 0, 0.6283, 0.029], ["C", "2a", 0, 0.9413, 0.2715], ["O", "2a", 0, 0.1485, 0.1996], ["O", "2a", 0, 0.5258, 0.9436], ["O", "2a", 0, 0.728, 0.2079], ["O", "2a", 0, 0.9549, 0.4061]], "relaxed_in": "r²SCAN", "starting_structure": "a calculated one from the Open Quantum Materials Database"}, "ground_state": {"method": "r²SCAN", "program": "dft", "energy_above_hull_meV_per_atom": 0, "magnetic_order": "none"}, "notes_on_the_results": {"notes": ["Relaxing moves the nearest atoms: 3 O by between 1.04 Å inwards and 0.15 Å outwards. The distances that shorten by 0.4 Å or more, to under 3.6 Å, are 2 O–O from 2.23 to 1.45 Å, 2 O–Zn from 2.59 to 2.16 Å, 2 Li–O from 3.29 to 2.67 Å, 2 Li–Zn from 3.88 to 3.45 Å, 1 O–Zn from 3.91 to 2.61 Å and 1 O–O from 3.99 to 3.48 Å.", "The crystal's gap in r²SCAN is 4.51 eV, and the vacancy leaves 2.0 electrons in it, about 1.9 eV above the valence band. Further filled levels lie up to about 0.1 eV above the valence band.", "A learned potential (PET-OMat) gave DFT its first guess. It also pushed the atoms around this vacancy to look for other minima, and the lowest that it reached in that way led DFT to the form that counts. Such a search can miss a still lower one. Six further starting structures for DFT had a new bond between two of the vacancy's anions, or one anion moved into the empty site. Those gave no clearly lower form. Also relaxed: the same site from a starting structure with an anion in the empty site, 0.03 eV higher (its largest move is O's 1.27 Å, its shortest new contact is O–O at 1.42 Å and its highest filled level lies about 1.1 eV above the valence band); the same site from the undistorted crystal, 0.12 eV higher (its largest move is O's 0.98 Å, its shortest new contact is O–O at 1.44 Å and its highest filled level lies about 1.7 eV above the valence band); the same site from its first guess, 0.20 eV higher (its largest move is O's 1.01 Å, its shortest new contact is O–O at 1.43 Å and its highest filled level lies about 1.5 eV above the valence band)."]}, "run_times": {"this_property": ["The learned potential PET-OMat, relaxations of a supercell with a vacancy (95 atoms, 1 defect position): 3.2 min on 16 vCPUs (AMD EPYC).", "r²SCAN relaxation in a fixed cell, 10 runs (9 k-points): from 29 s (96 atoms, 5 steps) to 59 s (95 atoms, 13 steps) on 16 vCPUs, summing to 7.5 min.", "r²SCAN single point, 22 runs (95 atoms): from 20 s (9 k-points) to 53 s (3×3×3 k-mesh) on 16 vCPUs, summing to 13 min.", "r²SCAN single point, 2 runs (16 atoms): 10 s (54 k-points) and 18 s (162 k-points) on 4 vCPUs (AMD EPYC).", "r²SCAN single point (95 atoms, 9 k-points, spin-polarised): 3.0 min on 4 vCPUs (Intel Xeon).", "Together these used 6.5 vCPU-hours.", "Its runs, timed or not, include those on the perfect crystal, but not any shared ones behind its element's energy."]}}